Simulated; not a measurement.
{"material": "PdSn₃ on F-terminated diamond(111)", "family": "contacts to diamond", "design": {"semiconductor": "diamond", "face": "(111)", "contact": "PdSn3", "termination": "F"}, "name": "PdSn₃ on F-terminated diamond(111)", "semiconductor": "diamond", "semiconductor_face": "(111)", "contact": "PdSn3", "contact_structure": "relaxed from COD 1536193", "contact_space_group": "Cmce", "spin": "none, so any magnetic order is left out", "terminating_element": "F", "segregated_element": null, "method": "Periodic cells of alternating semiconductor and contact, each with two interfaces and its own orientation of the contact, which takes the strain. The learned potential PET-MAD chose each cell's endings and arrangement. Our DFT code then relaxed all but the semiconductor's middle in r²SCAN (PAW, 480 eV). A barrier joins r²SCAN's Fermi level to the bulk's HSE06 band edges through the electrostatic potential in that middle, with spin–orbit coupling in the valence edge. It and the interface energy are means of the cell's two interfaces. The interface energy is against the bulk semiconductor and the strained contact, whose strain energy is the learned potential's, at the chemical potentials given, which are in the middle of any range that is left free, and against the pure element for any added atoms. That with no reservoir has each cell at the potentials that favour it least, of those that the two crystals allow. A relaxation has settled once its forces are under 0.12 eV/Å and the next step promises under 0.03 eV, or once they are under 0.35 eV/Å and two steps have gained under 0.03 eV.", "check_against_measurements": {"summary": "This method failed its comparison with measurements on such contacts. Against published hole barriers of 38 contacts on bare or terminated diamond, it was 0.62 eV off (root mean square), and 0.31 eV too high on average. The difference between two contacts or terminations was 0.66 eV off, which ties with the 0.67 eV of predicting none. Compounds and interface energies are unchecked. That comparison came before terminated faces were made to keep their order, and a rerun of most of those cases was no better. The calculated gap is 5.30 eV, against a measured 5.47 (as quoted by Baumann and Nemanich, Journal of Applied Physics 83, 2072, 1998). So these values are this method's, and aren't known to be a real contact's.", "properties": {}}, "notes": ["with one cell, the barrier is that of the arrangement found, and another search could give a different one", "the interface energy includes the added atoms' binding, against their own gas or crystal, so it can be negative", "every interface is clean and at 0 K; the search lets the outer 3 to 4 Å of each crystal mix, which for a reactive metal can take up most or all of the contact, as that may be only 11 Å thick", "the search is short and can miss the lowest arrangement, and the barriers have no image lowering or band bending", "the k-mesh is shifted to leave out the zone's centre, so states at a band's very edge aren't sampled; a negative barrier means that the Fermi level lies in the band, and its size is rough", "VASP supplied the band edges' small steps from the k-mesh to the true extrema, and the spin–orbit shift", "each face has one terminating atom for each of its outer atoms, and the search favoured arrangements that keep that layer on it under the contact"], "electron_barrier_eV": 0.89, "hole_barrier_eV": 4.41, "hse06_band_gap_eV": 5.3, "interface_energy_J_per_m2": -5.09, "interface_energy_with_no_reservoir_J_per_m2": -4.91, "values_are": "means over the cells", "cells_without_a_result": 0, "barrier_standard_error_eV": 0.23, "barrier_standard_error_is": "from the 0.23 eV by which such a contact's cells usually scatter", "chemical_potentials_against_the_elements_eV": {"C": 0.0, "Pd": -0.6, "Sn": -0.2}, "cells": [{"contact_face": "(001)", "contact_strains_percent": [3.7, -5.8], "area_angstrom2": 54.9, "formula": "C220F20Pd6Sn24", "electron_barrier_eV": 0.89, "hole_barrier_eV": 4.41, "interface_energy_J_per_m2": -5.09, "k_mesh": [4, 4, 1], "largest_force_eV_per_angstrom": 0.196, "relaxation_settled": true, "thickest_mixed_layer_angstrom": 0.0, "contact_atoms": 30, "contact_atoms_over_3.6_angstrom_from_the_semiconductors": 30, "structure_from_the_learned_potential": {"lattice_angstrom": [[-1.259, 6.541, 0.0], [-7.553, -4.361, 0.0], [-0.806, -4.032, 40.531]], "species": ["Pd", "Pd", "Sn", "Sn", "Sn", "Sn", "Sn", "Sn", "F", "F", "F", "F", "F", "F", "F", "F", "F", "F", "C", "C", "C", "C", "C", "C", "C", "C", "C", "C", "C", "C", "C", "C", "C", "C", "C", "C", "C", "C", "C", "C", "C", "C", "C", "C", "C", "C", "C", "C", "C", "C", "C", "C", "C", "C", "C", "C", "C", "C", "C", "C", "C", "C", "C", "C", "C", "C", "C", "C", "C", "C", "C", "C", "C", "C", "C", "C", "C", "C", "C", "C", "C", "C", "C", "C", "C", "C", "C", "C", "C", "C", "C", "C", "C", "C", "C", "C", "C", "C", "C", "C", "C", "C", "C", "C", "C", "C", "C", "C", "C", "C", "C", "C", "C", "C", "C", "C", "C", "C", "C", "C", "C", "C", "C", "C", "C", "C", "C", "C", "C", "C", "C", "C", "C", "C", "C", "C", "C", "C", "C", "C", "C", "C", "C", "C", "C", "C", "C", "C", "C", "C", "C", "C", "C", "C", "C", "C", "C", "C", "C", "C", "C", "C", "C", "C", "C", "C", "C", "C", "C", "C", "C", "C", "C", "C", "C", "C", "C", "C", "C", "C", "C", "C", "C", "C", "C", "C", "C", "C", "C", "C", "C", "C", "C", "C", "C", "C", "C", "C", "C", "C", "C", "C", "C", "C", "C", "C", "C", "C", "C", "C", "C", "C", "C", "C", "C", "C", "C", "C", "C", "C", "C", "C", "C", "C", "C", "C", "C", "C", "C", "C", "C", "C", "C", "C", "C", "C", "C", "C", "F", "F", "F", "F", "F", "F", "F", "F", "F", "F", "Sn", "Sn", "Sn", "Sn", "Sn", "Sn", "Pd", "Pd", "Sn", "Sn", "Sn", "Sn", "Sn", "Sn", "Pd", "Pd", "Sn", "Sn", "Sn", "Sn", "Sn", "Sn"], "cartesian_positions_angstrom": [[-0.618, 3.37, -17.109], [-5.285, -0.68, -17.032], [-2.314, 5.24, -15.912], [-4.363, 1.615, -15.889], [-6.343, -2.98, -15.832], [-4.969, 4.442, -14.804], [-6.992, 0.238, -14.784], [-1.546, 1.698, -14.866], [-3.776, 2.182, -11.88], [-5.019, -0.016, -11.887], [-1.233, 2.178, -11.883], [0.006, 0.018, -11.89], [-2.525, 4.367, -11.887], [-6.302, 2.189, -11.885], [-2.535, -0.012, -11.886], [-6.314, -2.186, -11.893], [-3.776, -2.163, -11.881], [-7.558, -0.008, -11.88], [-3.776, 2.182, -10.505], [-6.295, 2.181, -10.512], [-1.258, 2.18, -10.505], [-0.002, 0.003, -10.515], [-6.298, -2.182, -10.518], [-2.517, 4.36, -10.51], [-5.036, -0.003, -10.509], [-2.522, -0.002, -10.509], [-7.554, 0.004, -10.504], [-3.78, -2.179, -10.501], [-5.037, 2.906, -10.01], [-1.263, 0.727, -10.011], [-6.296, -3.634, -10.016], [-2.515, 2.907, -10.009], [-6.294, 0.726, -10.01], [-1.259, 5.091, -10.012], [-3.778, 0.727, -10.014], [-5.041, -1.457, -10.013], [-7.553, -1.451, -10.013], [-2.518, -1.456, -10.013], [-5.035, 2.905, -8.466], [-3.778, 0.728, -8.469], [-1.26, 5.086, -8.466], [-2.517, 2.907, -8.465], [-6.293, -3.635, -8.469], [-5.035, -1.454, -8.468], [-1.258, 0.727, -8.468], [-6.295, 0.726, -8.464], [-2.518, -1.454, -8.469], [-7.553, -1.453, -8.466], [-3.777, 3.633, -7.953], [-7.554, 1.454, -7.953], [-2.518, 1.452, -7.953], [-5.036, 1.452, -7.952], [-1.258, 3.633, -7.953], [-3.775, -0.727, -7.953], [-6.292, 3.634, -7.953], [-7.551, -2.906, -7.954], [-6.293, -0.729, -7.953], [-1.259, -0.727, -7.955], [-5.036, 1.452, -6.412], [-2.519, 1.454, -6.415], [-7.555, 1.453, -6.414], [-3.776, 3.634, -6.414], [-1.26, 3.632, -6.415], [-5.035, -2.907, -6.414], [-6.294, -0.726, -6.415], [-1.259, -0.728, -6.414], [-3.775, -0.727, -6.415], [-7.553, -2.91, -6.415], [-7.553, -0.001, -5.902], [-0.0, -0.001, -5.901], [-3.776, 2.181, -5.902], [-3.776, -2.18, -5.901], [-6.296, 2.18, -5.902], [-1.259, 2.178, -5.901], [-6.295, -2.181, -5.903], [-5.034, -0.002, -5.903], [-2.517, 4.36, -5.9], [-2.518, 0.001, -5.901], [-7.552, -0.001, -4.363], [-7.554, -4.362, -4.363], [-1.26, 2.18, -4.362], [-3.778, 2.179, -4.364], [-6.296, 2.18, -4.363], [-2.518, 4.361, -4.362], [-5.036, 0.0, -4.364], [-6.293, -2.182, -4.363], [-3.778, -2.18, -4.363], [-2.519, -0.001, -4.363], [-5.037, -1.452, -3.85], [-6.294, 0.727, -3.85], [-2.518, -1.454, -3.851], [-3.777, 0.726, -3.849], [-5.037, 2.908, -3.851], [-1.261, 0.726, -3.851], [-2.519, 2.907, -3.849], [-6.295, -3.636, -3.85], [-7.553, -1.455, -3.851], [-1.259, 5.086, -3.849], [-5.036, -1.454, -2.313], [-6.294, 0.727, -2.313], [-2.518, -1.454, -2.313], [-3.777, 0.727, -2.313], [-5.036, 2.907, -2.313], [-1.259, 0.727, -2.313], [-2.518, 2.907, -2.313], [-6.294, -3.634, -2.313], [-7.553, -1.454, -2.313], [-1.259, 5.088, -2.313], [-3.777, -0.727, -1.799], [-5.036, 1.454, -1.799], [-1.259, -0.727, -1.799], [-2.518, 1.454, -1.799], [-3.777, 3.634, -1.799], [-7.553, -2.907, -1.799], [-1.259, 3.634, -1.799], [-5.036, -2.907, -1.799], [-6.294, -0.727, -1.799], [-7.553, 1.454, -1.799], [-3.777, -0.727, -0.257], [-5.036, 1.454, -0.257], [-1.259, -0.727, -0.257], [-2.518, 1.454, -0.257], [-3.777, 3.634, -0.257], [-7.553, -2.907, -0.257], [-1.259, 3.634, -0.257], [-5.036, -2.907, -0.257], [-6.294, -0.727, -0.257], [-7.553, 1.454, -0.257], [-2.518, 0.0, 0.257], [-3.777, 2.18, 0.257], [-7.553, -4.361, 0.257], [-1.259, 2.18, 0.257], [-2.518, 4.361, 0.257], [-6.294, -2.18, 0.257], [-7.553, 0.0, 0.257], [-3.777, -2.18, 0.257], [-5.036, 0.0, 0.257], [-6.294, 2.18, 0.257], [-2.518, 0.0, 1.799], [-3.777, 2.18, 1.799], [-7.553, -4.361, 1.799], [-1.259, 2.18, 1.799], [-2.518, 4.361, 1.799], [-6.294, -2.18, 1.799], [-7.553, 0.0, 1.799], [-3.777, -2.18, 1.799], [-5.036, 0.0, 1.799], [-6.294, 2.18, 1.799], [-1.259, 0.727, 2.313], [-2.518, 2.907, 2.313], [-6.294, -3.634, 2.313], [-7.553, -1.454, 2.313], [-1.259, 5.088, 2.313], [-5.036, -1.454, 2.313], [-6.294, 0.727, 2.313], [-2.518, -1.454, 2.313], [-3.777, 0.727, 2.313], [-5.036, 2.907, 2.313], [-1.259, 0.725, 3.851], [-2.518, 2.902, 3.851], [-6.294, -3.632, 3.85], [-7.554, -1.451, 3.85], [-1.259, 5.087, 3.85], [-5.036, -1.453, 3.85], [-6.295, 0.726, 3.85], [-2.518, -1.456, 3.85], [-3.776, 0.725, 3.85], [-5.034, 2.906, 3.85], [-3.775, -0.729, 4.364], [-2.518, 1.45, 4.364], [-3.776, 3.632, 4.365], [-1.262, 3.634, 4.365], [-2.518, 5.812, 4.363], [-5.035, 1.453, 4.362], [-6.294, -0.729, 4.364], [-5.034, -2.907, 4.363], [-7.553, -2.906, 4.36], [-7.554, 1.454, 4.363], [-2.52, 1.452, 5.901], [-3.777, -0.726, 5.901], [-5.037, 1.453, 5.9], [-2.519, 5.813, 5.902], [-6.295, 3.634, 5.902], [-7.553, -2.908, 5.9], [-3.778, 3.633, 5.903], [-1.261, 3.633, 5.903], [-7.556, 1.452, 5.901], [-6.297, -0.727, 5.902], [-2.52, 4.36, 6.415], [-3.778, 2.18, 6.413], [-2.517, -0.001, 6.415], [-8.814, 2.18, 6.416], [-5.036, 4.361, 6.414], [-1.26, 2.178, 6.415], [-6.294, -2.179, 6.414], [-6.296, 2.178, 6.412], [-5.036, -0.001, 6.413], [-7.556, 0.001, 6.414], [-3.779, 2.183, 7.952], [-2.519, 4.361, 7.954], [-2.52, -0.0, 7.954], [-1.262, 2.182, 7.954], [-5.037, 4.361, 7.953], [-6.296, -2.182, 7.953], [-1.262, 6.541, 7.954], [-6.296, 2.18, 7.952], [-5.038, 0.0, 7.952], [-7.556, -0.001, 7.954], [-1.262, 5.088, 8.467], [-2.521, 2.907, 8.469], [-5.038, 2.907, 8.466], [-3.778, 5.088, 8.467], [-3.779, 0.728, 8.465], [-7.555, 2.905, 8.466], [-5.037, -1.454, 8.465], [-1.262, 0.729, 8.466], [-6.297, 0.727, 8.467], [-7.553, -1.456, 8.47], [-2.52, 2.909, 10.014], [-1.262, 5.086, 10.014], [-5.04, 2.906, 10.012], [-1.261, 0.728, 10.012], [-3.779, 0.727, 10.012], [-3.776, 5.088, 10.012], [-7.556, -1.455, 10.018], [-7.557, 2.905, 10.011], [-6.297, 0.721, 10.012], [-5.04, -1.453, 10.01], [-2.52, 1.456, 10.503], [-1.26, 3.632, 10.514], [-7.553, 1.45, 10.507], [-5.04, 1.453, 10.506], [-3.78, 3.635, 10.509], [-2.52, 5.817, 10.507], [-7.556, -2.908, 10.512], [-6.299, 3.634, 10.502], [-3.779, -0.728, 10.507], [-6.298, -0.73, 10.515], [-1.249, 3.629, 11.89], [-2.509, 5.816, 11.885], [-5.039, 1.459, 11.883], [-3.776, 3.627, 11.884], [-7.542, -2.905, 11.889], [-2.512, 1.462, 11.882], [-6.295, 3.627, 11.882], [-7.545, 1.46, 11.885], [-3.768, -0.738, 11.883], [-6.304, -0.732, 11.891], [-3.032, 0.878, 14.773], [-1.039, 5.081, 14.76], [-5.202, -2.872, 14.83], [-0.408, 1.771, 15.807], [-5.7, 0.105, 15.872], [-3.656, 3.694, 15.882], [-1.472, -0.538, 17.003], [-7.402, 1.967, 17.078], [-5.228, -2.16, 18.012], [-0.866, 3.894, 17.957], [-3.253, 1.328, 17.957], [-3.805, 4.591, 19.138], [-0.236, 0.638, 19.198], [-5.888, 1.04, 19.191], [-6.745, -1.367, 20.326], [-2.074, 2.665, 20.173], [-2.933, 0.268, 21.313], [-1.022, 5.022, 21.303], [-6.273, 3.255, 21.376], [-5.564, -0.044, 22.551], [-0.403, 1.773, 22.544], [-3.583, 3.461, 22.484]]}, "structure_relaxed_in_r2scan": {"lattice_angstrom": [[-1.259, 6.541, 0.0], [-7.553, -4.361, 0.0], [-0.522, -4.178, 41.74]], "species": ["Pd", "Pd", "Sn", "Sn", "Sn", "Sn", "Sn", "Sn", "F", "F", "F", "F", "F", "F", "F", "F", "F", "F", "C", "C", "C", "C", "C", "C", "C", "C", "C", "C", "C", "C", "C", "C", "C", "C", "C", "C", "C", "C", "C", "C", "C", "C", "C", "C", "C", "C", "C", "C", "C", "C", "C", "C", "C", "C", "C", "C", "C", "C", "C", "C", "C", "C", "C", "C", "C", "C", "C", "C", "C", "C", "C", "C", "C", "C", "C", "C", "C", "C", "C", "C", "C", "C", "C", "C", "C", "C", "C", "C", "C", "C", "C", "C", "C", "C", "C", "C", "C", "C", "C", "C", "C", "C", "C", "C", "C", "C", "C", "C", "C", "C", "C", "C", "C", "C", "C", "C", "C", "C", "C", "C", "C", "C", "C", "C", "C", "C", "C", "C", "C", "C", "C", "C", "C", "C", "C", "C", "C", "C", "C", "C", "C", "C", "C", "C", "C", "C", "C", "C", "C", "C", "C", "C", "C", "C", "C", "C", "C", "C", "C", "C", "C", "C", "C", "C", "C", "C", "C", "C", "C", "C", "C", "C", "C", "C", "C", "C", "C", "C", "C", "C", "C", "C", "C", "C", "C", "C", "C", "C", "C", "C", "C", "C", "C", "C", "C", "C", "C", "C", "C", "C", "C", "C", "C", "C", "C", "C", "C", "C", "C", "C", "C", "C", "C", "C", "C", "C", "C", "C", "C", "C", "C", "C", "C", "C", "C", "C", "C", "C", "C", "C", "C", "C", "C", "C", "C", "C", "C", "C", "F", "F", "F", "F", "F", "F", "F", "F", "F", "F", "Sn", "Sn", "Sn", "Sn", "Sn", "Sn", "Pd", "Pd", "Sn", "Sn", "Sn", "Sn", "Sn", "Sn", "Pd", "Pd", "Sn", "Sn", "Sn", "Sn", "Sn", "Sn"], "cartesian_positions_angstrom": [[-0.814, 3.551, -17.826], [-5.481, -0.711, -17.674], [-2.521, 5.358, -16.734], [-4.348, 1.606, -16.565], [-5.849, -3.529, -15.861], [-5.245, 5.336, -15.342], [-7.052, -0.181, -15.419], [-1.319, 1.702, -15.738], [-3.787, 2.182, -11.899], [-5.039, -0.001, -11.89], [-1.251, 2.178, -11.888], [-0.004, 0.011, -11.892], [-2.523, 4.366, -11.894], [-6.281, 2.176, -11.884], [-2.517, -0.003, -11.888], [-6.299, -2.178, -11.891], [-3.776, -2.187, -11.892], [-7.551, -0.015, -11.89], [-3.779, 2.182, -10.535], [-6.295, 2.181, -10.523], [-1.259, 2.179, -10.527], [-0.001, -0.004, -10.531], [-6.293, -2.182, -10.53], [-2.517, 4.358, -10.533], [-5.034, 0.003, -10.528], [-2.519, -0.001, -10.528], [-7.553, -0.004, -10.528], [-3.777, -2.179, -10.53], [-5.036, 2.91, -10.028], [-1.258, 0.724, -10.029], [-6.299, -3.636, -10.03], [-2.519, 2.906, -10.03], [-6.296, 0.725, -10.025], [-1.259, 5.084, -10.028], [-3.775, 0.729, -10.028], [-5.036, -1.452, -10.029], [-7.552, -1.458, -10.026], [-2.517, -1.456, -10.031], [-5.037, 2.906, -8.481], [-3.775, 0.729, -8.481], [-1.259, 5.086, -8.482], [-2.519, 2.905, -8.484], [-6.296, -3.635, -8.483], [-5.035, -1.455, -8.482], [-1.257, 0.727, -8.482], [-6.294, 0.728, -8.479], [-2.517, -1.454, -8.485], [-7.553, -1.452, -8.48], [-3.777, 3.634, -7.969], [-7.554, 1.453, -7.967], [-2.515, 1.453, -7.968], [-5.034, 1.453, -7.964], [-1.262, 3.632, -7.969], [-3.776, -0.726, -7.97], [-6.296, 3.632, -7.966], [-7.553, -2.906, -7.966], [-6.293, -0.727, -7.966], [-1.259, -0.728, -7.97], [-5.036, 1.453, -6.422], [-2.517, 1.452, -6.426], [-7.556, 1.45, -6.426], [-3.779, 3.632, -6.428], [-1.262, 3.634, -6.428], [-5.036, -2.91, -6.424], [-6.294, -0.729, -6.424], [-1.26, -0.726, -6.428], [-3.774, -0.729, -6.428], [-7.553, -2.908, -6.424], [-7.554, -0.004, -5.911], [-0.001, -0.002, -5.912], [-3.775, 2.179, -5.91], [-3.777, -2.182, -5.91], [-6.297, 2.177, -5.909], [-1.259, 2.181, -5.912], [-6.294, -2.183, -5.91], [-5.033, -0.003, -5.912], [-2.52, 4.36, -5.914], [-2.518, -0.001, -5.911], [-7.554, -0.001, -4.368], [-7.556, -4.362, -4.37], [-1.26, 2.182, -4.37], [-3.776, 2.181, -4.368], [-6.296, 2.18, -4.367], [-2.52, 4.362, -4.372], [-5.035, -0.001, -4.37], [-6.295, -2.181, -4.368], [-3.777, -2.182, -4.368], [-2.517, 0.0, -4.37], [-5.036, -1.455, -3.855], [-6.294, 0.725, -3.854], [-2.518, -1.454, -3.855], [-3.777, 0.726, -3.855], [-5.036, 2.905, -3.854], [-1.259, 0.728, -3.854], [-2.518, 2.91, -3.854], [-6.297, -3.636, -3.855], [-7.553, -1.455, -3.854], [-1.26, 5.086, -3.855], [-5.036, -1.454, -2.313], [-6.294, 0.727, -2.313], [-2.518, -1.454, -2.313], [-3.777, 0.727, -2.313], [-5.036, 2.907, -2.313], [-1.259, 0.727, -2.313], [-2.518, 2.907, -2.313], [-6.294, -3.634, -2.313], [-7.553, -1.454, -2.313], [-1.259, 5.088, -2.313], [-3.777, -0.727, -1.799], [-5.036, 1.454, -1.799], [-1.259, -0.727, -1.799], [-2.518, 1.454, -1.799], [-3.777, 3.634, -1.799], [-7.553, -2.907, -1.799], [-1.259, 3.634, -1.799], [-5.036, -2.907, -1.799], [-6.294, -0.727, -1.799], [-7.553, 1.454, -1.799], [-3.777, -0.727, -0.257], [-5.036, 1.454, -0.257], [-1.259, -0.727, -0.257], [-2.518, 1.454, -0.257], [-3.777, 3.634, -0.257], [-7.553, -2.907, -0.257], [-1.259, 3.634, -0.257], [-5.036, -2.907, -0.257], [-6.294, -0.727, -0.257], [-7.553, 1.454, -0.257], [-2.518, 0.0, 0.257], [-3.777, 2.18, 0.257], [-7.553, -4.361, 0.257], [-1.259, 2.18, 0.257], [-2.518, 4.361, 0.257], [-6.294, -2.18, 0.257], [-7.553, 0.0, 0.257], [-3.777, -2.18, 0.257], [-5.036, 0.0, 0.257], [-6.294, 2.18, 0.257], [-2.518, 0.0, 1.799], [-3.777, 2.18, 1.799], [-7.553, -4.361, 1.799], [-1.259, 2.18, 1.799], [-2.518, 4.361, 1.799], [-6.294, -2.18, 1.799], [-7.553, 0.0, 1.799], [-3.777, -2.18, 1.799], [-5.036, 0.0, 1.799], [-6.294, 2.18, 1.799], [-1.259, 0.727, 2.313], [-2.518, 2.907, 2.313], [-6.294, -3.634, 2.313], [-7.553, -1.454, 2.313], [-1.259, 5.088, 2.313], [-5.036, -1.454, 2.313], [-6.294, 0.727, 2.313], [-2.518, -1.454, 2.313], [-3.777, 0.727, 2.313], [-5.036, 2.907, 2.313], [-1.257, 0.727, 3.854], [-2.517, 2.906, 3.854], [-6.293, -3.634, 3.854], [-7.552, -1.455, 3.854], [-1.259, 5.086, 3.854], [-5.035, -1.452, 3.854], [-6.293, 0.728, 3.854], [-2.516, -1.457, 3.854], [-3.776, 0.725, 3.854], [-5.037, 2.907, 3.854], [-3.774, -0.729, 4.367], [-2.516, 1.452, 4.368], [-3.777, 3.631, 4.368], [-1.258, 3.632, 4.367], [-2.517, 5.814, 4.367], [-5.034, 1.454, 4.368], [-6.294, -0.726, 4.369], [-5.035, -2.906, 4.368], [-7.552, -2.908, 4.368], [-7.553, 1.453, 4.367], [-2.518, 1.453, 5.909], [-3.777, -0.728, 5.908], [-5.036, 1.453, 5.909], [-2.517, 5.815, 5.909], [-6.293, 3.635, 5.91], [-7.553, -2.908, 5.909], [-3.776, 3.632, 5.909], [-1.26, 3.634, 5.909], [-7.552, 1.454, 5.909], [-6.295, -0.726, 5.91], [-2.518, 4.361, 6.422], [-3.776, 2.178, 6.423], [-2.518, -0.001, 6.423], [-8.812, 2.18, 6.423], [-5.034, 4.36, 6.424], [-1.259, 2.179, 6.422], [-6.294, -2.18, 6.423], [-6.294, 2.181, 6.423], [-5.035, -0.001, 6.422], [-7.554, -0.0, 6.423], [-3.778, 2.182, 7.964], [-2.52, 4.36, 7.963], [-2.519, 0.001, 7.964], [-1.26, 2.18, 7.963], [-5.035, 4.362, 7.965], [-6.295, -2.181, 7.964], [-1.259, 6.541, 7.963], [-6.294, 2.18, 7.964], [-5.037, -0.0, 7.964], [-7.555, -0.002, 7.964], [-1.26, 5.086, 8.476], [-2.518, 2.907, 8.478], [-5.037, 2.908, 8.479], [-3.777, 5.089, 8.478], [-3.778, 0.728, 8.476], [-7.553, 2.907, 8.478], [-5.036, -1.454, 8.477], [-1.259, 0.726, 8.477], [-6.296, 0.725, 8.477], [-7.554, -1.456, 8.477], [-2.516, 2.906, 10.024], [-1.26, 5.089, 10.022], [-5.034, 2.906, 10.026], [-1.26, 0.728, 10.024], [-3.778, 0.726, 10.023], [-3.775, 5.086, 10.023], [-7.553, -1.454, 10.024], [-7.553, 2.908, 10.024], [-6.296, 0.724, 10.024], [-5.036, -1.456, 10.024], [-2.519, 1.452, 10.526], [-1.258, 3.635, 10.524], [-7.553, 1.453, 10.523], [-5.037, 1.452, 10.526], [-3.775, 3.632, 10.527], [-2.519, 5.816, 10.526], [-7.553, -2.907, 10.526], [-6.294, 3.632, 10.528], [-3.776, -0.729, 10.523], [-6.294, -0.729, 10.529], [-1.263, 3.637, 11.885], [-2.519, 5.82, 11.888], [-5.036, 1.454, 11.887], [-3.774, 3.628, 11.888], [-7.555, -2.916, 11.888], [-2.515, 1.446, 11.889], [-6.294, 3.634, 11.89], [-7.555, 1.457, 11.884], [-3.777, -0.727, 11.884], [-6.289, -0.728, 11.89], [-2.858, 0.197, 15.259], [-1.147, 5.674, 15.252], [-5.517, -2.855, 15.551], [-0.986, 2.558, 15.593], [-5.66, 0.046, 16.504], [-3.792, 3.803, 16.435], [-1.405, -0.468, 17.559], [-7.333, 1.87, 17.643], [-5.261, -2.274, 18.628], [-0.954, 3.857, 18.282], [-3.188, 1.409, 18.36], [-3.782, 4.656, 19.634], [-0.211, 0.602, 19.778], [-5.781, 0.848, 19.697], [-6.642, -1.529, 20.971], [-2.024, 2.756, 20.574], [-2.895, 0.398, 21.865], [-0.887, 4.97, 21.801], [-6.165, 3.077, 21.943], [-5.477, -0.194, 23.215], [-0.126, 1.719, 23.284], [-3.427, 3.526, 22.909]]}}], "notes_on_the_results": {"notes": ["the search could add or remove atoms at the chemical potentials given, as if from a reservoir, and the interface energy includes what that gained; had the two crystals been their only source, with pure elements left over, the same cells would give −4.91 J/m², or less if those elements reacted in turn"]}, "run_times": ["structure search with the learned potential PET-MAD (270 atoms): 2,211 s on 16 vCPUs (AMD EPYC).", "r²SCAN relaxation in our DFT code (270 atoms): 925 s on 16 vCPUs (Intel Xeon).", "r²SCAN single point in our DFT code (270 atoms): 2,551 s on 16 vCPUs (Intel Xeon)."]}